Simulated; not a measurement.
{"material": "amorphous Ge₃₄As₂₆Se₄₀", "nominal_atomic_percent": {"As": 26.0, "Ge": 34.0, "Se": 40.0}, "how_its_cells_were_made": "A learned potential (a NEP) cooled 6 melts of about 100 atoms (starting temperature 1200 K) at 0.7 K/ps, under 0.3 GPa, and another, PET-MAD, annealed them. VASP, in r²SCAN+rVV10 without spin, then relaxed each glass's atoms and volume at 0 K. The melts were cooled under a load, which was chosen to bring six trial glasses near their measured densities. So fast a quench leaves more disorder than a real glass has, and the composition may really crystallise or unmix.", "cell": "Number 6 of 6. One cell's values scatter about the glass's.", "atoms_in_the_cell": {"As": 26, "Ge": 34, "Se": 40}, "structure": {"method": "A learned potential's quench, last relaxed in r²SCAN+rVV10 by our DFT code.", "cubic_cell_side_angstrom": 14.008, "positions_angstrom": {"As": [[11.32, 7.22, 7.76], [8.6, 8.86, 12.3], [12.55, 4.38, 9.01], [13.51, 11.57, 11.34], [13.37, 5.62, 11.95], [12.52, 3.17, 6.81], [3.64, 10.03, 5.74], [9.11, 2.4, 7.56], [5.2, 1.39, 6.95], [2.41, 4.12, 8.98], [2.56, 4.52, 12.67], [7.9, 8.44, 7.56], [7.49, 1.37, 5.97], [4.23, 7.89, 6.85], [6.24, 8.07, 12.52], [9.72, 6.97, 11.22], [13.46, 0.45, 3.67], [8.95, 6.25, 8.0], [11.31, 1.11, 7.55], [4.46, 5.4, 0.04], [2.63, 5.97, 10.69], [6.36, 5.56, 12.49], [1.54, 9.18, 4.78], [7.34, 1.53, 10.61], [0.86, 5.94, 13.81], [6.77, 5.43, 4.85]], "Ge": [[8.29, 7.9, 2.74], [0.16, 12.09, 4.04], [9.37, 8.82, 0.65], [6.35, 0.75, 12.79], [4.29, 11.67, 13.91], [9.98, 8.78, 6.35], [1.29, 0.93, 5.25], [2.88, 8.59, 13.92], [12.03, 0.82, 12.83], [6.39, 7.76, 5.7], [11.17, 10.81, 5.65], [10.7, 12.19, 13.75], [7.11, 13.31, 9.66], [9.06, 5.62, 5.65], [0.98, 11.34, 13.38], [6.75, 12.33, 13.46], [0.41, 12.1, 6.55], [8.2, 13.11, 6.52], [5.06, 5.93, 10.43], [13.95, 8.43, 6.86], [11.28, 6.34, 13.03], [10.33, 3.59, 5.82], [13.85, 3.92, 0.9], [11.45, 0.62, 5.11], [1.53, 4.12, 3.51], [3.9, 0.38, 2.54], [2.11, 11.03, 2.72], [7.25, 1.09, 2.72], [5.56, 2.44, 9.15], [5.19, 3.11, 0.72], [2.5, 7.02, 5.29], [12.26, 3.4, 12.74], [2.3, 10.89, 7.6], [5.36, 13.15, 7.93]], "Se": [[4.13, 1.43, 13.43], [10.42, 4.34, 14.0], [5.88, 4.74, 8.51], [10.33, 2.3, 3.82], [3.18, 5.84, 3.34], [3.12, 13.46, 4.76], [9.79, 12.66, 4.75], [6.3, 11.71, 6.26], [5.94, 13.02, 2.47], [5.71, 8.21, 10.15], [3.48, 2.36, 10.25], [7.45, 2.38, 0.24], [3.57, 12.2, 9.14], [12.51, 13.35, 0.72], [9.7, 0.04, 12.64], [7.31, 5.75, 2.54], [1.82, 2.67, 1.67], [6.69, 11.54, 11.14], [4.5, 9.76, 1.35], [0.63, 0.31, 7.43], [11.56, 7.93, 0.77], [5.22, 2.66, 3.08], [2.16, 12.96, 0.7], [0.68, 9.61, 1.02], [9.4, 11.09, 1.4], [2.93, 10.49, 12.12], [0.41, 3.05, 9.77], [0.74, 6.05, 6.5], [6.85, 9.33, 3.93], [11.3, 8.3, 9.93], [13.32, 4.78, 3.14], [9.21, 12.71, 8.62], [2.16, 3.1, 5.54], [12.33, 11.49, 7.58], [10.2, 7.37, 4.32], [13.32, 13.91, 11.01], [1.41, 9.05, 8.77], [11.02, 3.22, 10.44], [12.39, 10.48, 3.7], [11.4, 10.71, 12.03]]}}, "density": {"method": "The volume that VASP's r²SCAN+rVV10 gave after the learned potential's quench.", "known_error": "It was about 4% under the measured density in 32 chalcogenide glasses and films.", "g_per_cm3": 4.58}, "thermal_conductivity": {"method": "Calculated by the harmonic theory of Allen and Feldman, in r²SCAN+rVV10 without spin, by our plane-wave PAW DFT code. That relaxed the cell's atoms again at its volume, to 0.003 eV/Å, and found its force constants by perturbation theory, at 300 eV and Γ. They were interpolated to 4×4×4 wavevectors, with the long-ranged forces of the Born charges. A mode's diffusivity sums its couplings to the others by the heat flux, and we gave that sum's delta function a Gaussian's standard deviation of 0.45 meV, which is four spacings of the lower half of the modes. The modes have Bose–Einstein statistics, and the structure is frozen at every temperature. Anharmonicity, the long free paths of sound waves, any electrons' heat and a film's interfaces are left out.", "known_error": "It usually reads low, and it failed its check on changes. For about 35 chalcogenide glasses and films at room temperature, it gave a median of about 0.75 of the measured value, and 0.6 to 1.15 for eight in ten. Most bulk selenides read about 0.7, as did Ge₂Sb₂Te₅, the best-measured film, while one laboratory's films and two Te-rich glasses mostly read high. It followed the changes among bulk Ge–Ga–Se glasses, but among like tellurides it did worse than assuming none. Other temperatures are unchecked, and many such glasses soften or crystallise below 600 K.", "at_300_k_w_per_m_k": 0.156, "along_x_y_and_z_at_300_k_w_per_m_k": [0.173, 0.158, 0.137], "by_temperature_w_per_m_k": {"100 K": 0.138, "150 K": 0.148, "200 K": 0.152, "250 K": 0.155, "300 K": 0.156, "400 K": 0.157, "500 K": 0.158, "600 K": 0.158}}, "dielectric_response": {"method": "Perturbation theory in r²SCAN+rVV10 by our DFT code, on one shifted k-point, with the ions' part from the harmonic modes at Γ. One soft mode can dominate that part in a cell.", "known_error": "These weren't checked against measurements, and defect levels in a quenched cell's gap can inflate them. In 99 chalcogenide cells the electronic constant was a median 6% above that of a method in VASP, and the static one 9%.", "electronic_dielectric_constant": 9.69, "static_dielectric_constant": 13.9, "mean_born_charges_e": {"As": -0.02, "Ge": 1.97, "Se": -1.66}}, "run_times": ["r²SCAN+rVV10 relaxation, perturbation theory with a field and Allen–Feldman sums in our DFT code (100 atoms): 903 s on 16 vCPUs (AMD EPYC)."]}